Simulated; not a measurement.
{"formula": "TiAl", "space_group": "P4/mmm", "property": "relaxed structure and ground state", "method": {"name": "OFR2", "program": "VASP 6.6.1", "in_general": "The crystal is relaxed with density functional theory in VASP, a plane-wave PAW code, using OFR2, a meta-GGA functional that takes the density's Laplacian in place of the orbitals' kinetic energy, with spin. DFT starts from a learned potential's guess (PET-MAD or PET-OMat) where that lies near the starting structure, and from the starting structure too where the guess goes far. A few collinear magnetic orders are tried wherever a moment survives, and the relaxation keeps the starting symmetry unless such an order lowers it. All this is at 0 K, for perfectly ordered crystals, without zero-point energy, spin–orbit coupling, a Hubbard U or long-range dispersion forces. VASP gives the energies, forces and stresses, and our own optimiser moves the atoms and the cell, with the stress corrected for the finite cutoff. In our tests 14 of 17 magnets with up to four atoms gave a result, for 4 to 38 core-hours each, and most larger ones hadn't after three hours on 16 CPUs. Its stress missed its energy's slope by enough to move the volumes of elemental H, Mn and Fe by 4 to 5%, and its forces on Zr were noisy by up to 0.08 eV/Å. Two elements that it doesn't take here converged in it to energies that seem too low by over 0.1 eV per atom, and a compound could do the same.", "caveats": ["In our tests this functional took one or more elements, which it isn't run on, to energies that seem too low by over 0.1 eV per atom. A compound could do the same."]}, "structure": {"cell": {"a": 2.801, "c": 4.045}, "sites": [["Ti", "1a", 0, 0, 0], ["Al", "1d", 0.5, 0.5, 0.5]], "relaxed_in": "OFR2", "starting_structure": "a calculated one from the Materials Project", "before_relaxation": {"space_group": "P4/mmm", "cell": {"a": 2.811, "c": 4.066}, "sites": [["Ti", "1a", 0, 0, 0], ["Al", "1d", 0.5, 0.5, 0.5]]}}, "values": {"volume_Å3_per_atom": 15.86, "density_g_per_cm3": 3.92, "formation_energy_eV_per_atom": -0.43, "band_gap_eV": 0.0, "magnetic_order": "none"}, "notes_on_the_results": {"notes": ["Relaxed TiAl: space group P4/mmm, 2 atoms in the primitive cell, 15.86 Å³ per atom, 3.92 g/cm³", "Neighbours: Ti has 4 Ti at 2.80 Å and 8 Al at 2.83 Å [cuboctahedron]. Al has 4 Al at 2.80 Å and 8 Ti at 2.83 Å [cuboctahedron].", "Formation energy: −0.430 eV per atom, from hcp Ti (space group P6_3/mmc) and fcc Al (space group Fm-3m).", "Magnetism: no moments. No lower state came from starting with parallel or opposed spins.", "Band gap (OFR2): none, so it is a metal. The density of states at the Fermi level, averaged over about 0.1 eV, is 0.82 per eV per atom."]}, "run_times": {"this_calculation": ["VASP, OFR2 single point, 9 runs (light settings): from 20 s (2 atoms, 1,210 k-points) to 1.9 min (4 atoms, 600 k-points, spin-polarised) on 4 vCPUs, summing to 9.1 min.", "The learned potential PET-OMat, finite-difference Hessian to precondition DFT's relaxation, 2 runs (2 atoms): 11 to 12 s each on 4 vCPUs (AMD EPYC).", "VASP, OFR2 relaxation (2 atoms, 1,372 k-points, 4 steps): 2.4 min on 4 vCPUs (AMD EPYC).", "VASP, OFR2 relaxation (2 atoms, 3,388 k-points, 4 steps): 2.4 min on 16 vCPUs (AMD EPYC).", "VASP, OFR2 single point with band energies (2 atoms, 1,372 k-points, bands at 298 k-points): 71 s on 4 vCPUs (AMD EPYC).", "Together these used 91 vCPU-minutes."]}}